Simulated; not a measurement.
{"formula": "Ba2Mn2AlF11", "space_group": "P3_2", "property": "magnetic ground state among collinear orders", "method": {"name": "r²SCAN+U (U = 1.7 eV on Mn)", "program": "dft", "known_error": "On oxides and halides with a U in our tests, it told rightly whether a magnet has a net moment or is an antiferromagnet in 158 of 184, missed measured ordered moments by 0.3 μB on average, and gave an order to 10 of 11 that really have none. Its competing phases and elements may have used any of our builds. Put on one zero, their energies agreed within 0.13 meV per atom in nine of ten, but about one magnetic run in fifty ended in another state."}, "notes": ["The moments are spins alone, and a site's is that within a sphere whose radius is about 0.4 of its atom's shortest bond.", "A label such as Mn1 counts that element's sites, in the structure's order.", "In our tests on five chlorides and bromides, the gap in r²SCAN with a U was up to 1.5 eV too narrow. We have tested no fluoride, whose gap may be several eV too narrow."], "caution": "Some of these results are doubtful; see the notes after them.", "values": {"magnetic_order": "ferrimagnetic", "kind_of_order_is_decided_in_this_method": true, "net_moment_μB_per_formula_unit": 0.0, "site_moments_μB": {"Mn1": 4.14, "Mn2": -4.17, "F4": 0.03, "F5": -0.04, "F6": 0.04}, "list_of_orders": [{"order": "spins opposed in all of the Mn1–Mn2 pairs at 3.37 Å, all at 3.47 Å and 1/3 at 5.69 Å", "energy_meV_per_magnetic_atom": -4.2}, {"order": "the ground state's order (spins opposed in all of the Mn1–Mn2 pairs at 3.37 Å, all at 3.47 Å and all at 5.69 Å)", "energy_meV_per_magnetic_atom": -4.1}, {"order": "spins opposed in 1/3 of the Mn1–Mn2 pairs at 3.37 Å, all at 3.47 Å and all at 5.69 Å", "energy_meV_per_magnetic_atom": -3.7}, {"order": "spins opposed in none of the Mn1–Mn2 pairs at 3.37 Å, all at 3.47 Å and all at 5.69 Å", "energy_meV_per_magnetic_atom": -3.5}, {"order": "parallel spins", "energy_meV_per_magnetic_atom": 0}]}, "structure": {"cell": {"a": 7.361, "c": 14.521}, "sites": [["Ba", "3a", 0.0008, 0.1445, 0], ["Ba", "3a", 0.144, 0.5008, 0.5309], ["Mn", "3a", 0.0458, 0.7079, 0.1116], ["Mn", "3a", 0.4391, 0.1338, 0.6057], ["Al", "3a", 0.5018, 0.1758, 0.1279], ["F", "3a", 0.0078, 0.7613, 0.9737], ["F", "3a", -0.0161, 0.6161, 0.2492], ["F", "3a", 0.0831, 0.4274, 0.85], ["F", "3a", 0.1256, 0.0269, 0.8111], ["F", "3a", 0.1638, 0.3672, 0.3029], ["F", "3a", 0.1661, 0.5218, 0.0817], ["F", "3a", 0.2916, 0.2306, 0.1343], ["F", "3a", 0.4086, 0.0444, 0.0232], ["F", "3a", 0.419, 0.2645, 0.4664], ["F", "3a", 0.5543, 0.2242, 0.749], ["F", "3a", 0.564, 0.2767, 0.2447]], "relaxed_in": "r²SCAN+U (U = 1.7 eV on Mn)", "starting_structure": "a calculated one from the Materials Project"}, "ground_state": {"method": "r²SCAN+U", "program": "dft", "energy_above_hull_meV_per_atom": 33}, "notes_on_the_results": {"notes": ["By their coarse meshes of k-points, the list's energies can be several meV off.", "Its opposed Mn moments are equal, as in an antiferromagnet, and it counts as ferrimagnetic only because no symmetry relates their sites. Spins are opposed in all of the Mn1–Mn2 pairs at 3.37 Å and in all at 3.47 Å.", "No state is clearly lower than this one, of those found from 19 collinear starts. The list's distances and energies, per Mn, are from rougher runs with fewer k-points, on the structure relaxed from parallel spins. With the full k-points, and relaxed only where that promised a gain, this state lies 4.1 meV per Mn below parallel spins. Relaxing this order promised next to no gain, so its structure is the one to which the parallel start relaxed. The list leaves out further states, from −3.5 up."]}}